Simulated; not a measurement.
{"formula": "TlNi2S2", "space_group": "I4/mmm", "property": "plasma frequency and Fermi velocity", "method": {"name": "r²SCAN", "program": "The DFT code and BoltzTraP2 26.3.1", "known_error": "In our tests on 28 metals, its plasma frequencies missed the measured ones by 13% in the median and were mostly too high, most of all in the magnets Fe and FeSn, at 1.7 and 2.6 times the measured."}, "notes": ["BoltzTraP2 interpolated the bands from 300 irreducible k-points. The sums over the Fermi surface are at 300 K, without spin–orbit coupling. The plasma frequency is Drude's, unscreened. All electrons are taken to have one mean free path λ, which isn't calculated. Correlations that make electrons heavier are left out.", "These are the figures of the magnetic order that is given, and can change much with that order.", "The remaining notes are on the crystal's structure and ground state.", "r²SCAN can give a metal moments that are too large, or that the real one lacks, and can choose the wrong order."], "caution": "The crystal's structure or ground state is in some doubt; see the notes after the results.", "structure": {"cell": {"a": 3.671, "c": 13.64}, "sites": [["Tl", "2a", 0, 0, 0], ["Ni", "4d", 0, 0.5, 0.25], ["S", "4e", 0, 0, 0.3484]], "relaxed_in": "r²SCAN", "starting_structure": "a measured one from the Crystallography Open Database"}, "values": {"plasma_frequency_eV": 2.26, "rms_fermi_velocity_1e5_m_per_s": 2.24, "resistivity_times_mean_free_path_1e-16_ohm_m2": 24.5, "lowest_plasma_frequency_eV": 0.94, "highest_plasma_frequency_eV": 2.69, "resistivity_times_mean_free_path_along_best_axis_1e-16_ohm_m2": 18.0, "resistivity_times_mean_free_path_along_worst_axis_1e-16_ohm_m2": 91.0}, "ground_state": {"method": "r²SCAN", "program": "dft", "energy_above_hull_meV_per_atom": 55, "magnetic_order": "antiferromagnetic", "kind_of_order_is_decided_in_this_method": false}, "notes_on_the_results": {"notes": ["The plasma frequency is 2.69 eV in the ab plane and 0.94 along c, with a root mean square of 2.26. On their own k-mesh, these sums have 0.71 states per eV and atom at the Fermi level.", "The resistivity times λ is 18.0 × 10⁻¹⁶ Ω m² in the ab plane and 91.0 along c, with a harmonic mean of 24.5.", "The remaining notes are on the crystal's structure and ground state.", "Its cell's c ends 7% longer than in the measured structure from which it began, which is beyond the usual error.", "The magnetic order is undecided, since the lowest states are too close to rank with confidence."]}, "run_times": {"this_property": ["r²SCAN single point with band energies, 5 runs (10 atoms, 512 k-points, spin-polarised): from 13 s (bands at 56 k-points) to 32 s (bands at 320 k-points) on 16 vCPUs (AMD EPYC), summing to 1.9 min.", "BoltzTraP2, band interpolation and Boltzmann transport, 3 runs (10 atoms, 14 bands): from 2 s (56 irreducible k-points) to 3 s (300 irreducible k-points) on 4 vCPUs (AMD EPYC), summing to 8 s.", "Together these used 30 vCPU-minutes."]}}